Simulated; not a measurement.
{"formula": "ZnSe", "space_group": "F-43m", "property": "a dopant's or impurity's charge states, levels and formation energy", "of": {"defect": "Bi on Se's site"}, "series": ["Guests on Se's site in ZnSe (F-43m)", "Bi on Se's site in different crystals"], "results": {"r²SCAN": {"method": {"name": "r²SCAN supercell at one k-point, searched from several starting structures in PBEsol, corrected for its size, and set against HSE06's band edges, with the energies of the states that are stable or nearly so from a larger supercell of 128 atoms", "program": "VASP 6.6.1 for the supercells and the alignment of the band edges, and our DFT code for the host's permittivities, gap in HSE06 and competing phases, with our own scripts for the search, the relaxations and the size correction", "known_error": "As it's run here, 23 levels of single acceptors were 0.20 eV from measured ones on average, or 48% of their mean depth, and mostly too deep. It gave no value for 1 more, which may be the harder ones. The tests of the method as it's run here weren't blind: the calculation, and our rules for which values count, were refined after results on those cases had been seen, though nothing was fitted to them. With earlier builds and no larger supercell, a blind test missed our pass mark on 15 acceptors, whose depths were 0.20 eV from measured ones on average (75% of the mean depth), and mostly too large. Formation energies were checked only for 8 interstitial 3d metals in Si, and were 0.43 eV (16%) from measured ones on average, and mostly too low.", "formation_energies": "They are VASP's, all lowered by 0.04 eV, which is our DFT code's difference from it on single points at a charge of 0, each with its own elements. That is because VASP's PAW files here are lighter."}, "values": {"host_band_gap_in_HSE06_eV": 2.42, "stable_charges": [2, 1, 0, -1], "transition_levels": [{"charges": "+2/+1", "above_valence_band_eV": 0.05, "below_conduction_band_eV": 2.37}, {"charges": "+1/0", "above_valence_band_eV": 0.74, "below_conduction_band_eV": 1.68}, {"charges": "0/-1", "above_valence_band_eV": 1.31, "below_conduction_band_eV": 1.11}], "formation_energy_with_fermi_level_at_valence_band_top_eV": {"+3": 1.06, "+2": 0.83, "+1": 0.88, "0": 1.62, "-1": 2.93}, "formation_energy_with_fermi_level_in_mid_gap_eV": 1.62, "growth_for_these_energies": {"favours_the_defect": "most", "chemical_potentials_from_elements_at_0_K_eV": {"Bi": 0.0, "Se": -1.7}, "in_equilibrium_with": ["elemental Bi", "elemental Zn"]}, "unpaired_electrons": {"+2": null, "+1": 2, "0": 1, "-1": 0}, "capture_of_a_carrier": {"charge_before": -1, "captures": "hole", "zero_phonon_line_eV": 1.31, "relaxation_energy_eV": 0.3, "mean_phonon_energy_meV": 22, "huang_rhys_factor": 13.5, "classical_barrier_to_nonradiative_capture_eV": 0.85, "emission_peak_if_radiative_eV": 1.01, "emission_width_at_300_K_eV": 0.3}}, "bader_charges": {"method": "Bader's partition of r²SCAN's density in our DFT code, on VASP's structures and spins, in units of e. They are usually much smaller than formal charges.", "by_the_cell's_charge": {"+2": {"guest": 0.09, "atom_that_it_replaces": -0.84, "nearest_neighbours": [{"element": "Zn", "count": 4, "mean_charge": 0.71, "in_the_perfect_crystal": 0.84}]}, "+1": {"guest": -0.1, "atom_that_it_replaces": -0.84, "nearest_neighbours": [{"element": "Zn", "count": 4, "mean_charge": 0.71, "in_the_perfect_crystal": 0.84}]}, "0": {"guest": -0.33, "atom_that_it_replaces": -0.84, "nearest_neighbours": [{"element": "Zn", "count": 4, "mean_charge": 0.68, "in_the_perfect_crystal": 0.84}]}, "−1": {"guest": -0.54, "atom_that_it_replaces": -0.84, "nearest_neighbours": [{"element": "Zn", "count": 4, "mean_charge": 0.65, "in_the_perfect_crystal": 0.84}]}}}, "second_code": {"method": "Our DFT code repeated the stable states in r²SCAN as single points on VASP's structures and spins, with its own PAW files and its own energies of the elements. It then searched each for a lower electronic state, with the spin free and the atoms held. The structures, the band edges, any change in a larger supercell and any hydrogen-like estimate are taken from the first calculation, so those aren't checked.", "levels_above_valence_band": {"(+2/+1)": {"VASP_eV": 0.05, "dft_eV": 0.05, "difference_as_percent_of_the_gap": 0.1}, "(+1/0)": {"VASP_eV": 0.74, "dft_eV": 0.74, "difference_as_percent_of_the_gap": -0.2}, "(0/−1)": {"VASP_eV": 1.31, "dft_eV": 1.3, "difference_as_percent_of_the_gap": -0.4}}, "formation_energy_from_the_elements_in_mid_gap": {"VASP_eV": 3.36, "dft_eV": 3.32, "difference_as_percent": -1.1}, "search_by_charge": {"+2": "It found no state more than 0.05 eV lower.", "+1": "It found no state more than 0.05 eV lower.", "0": "It found no state more than 0.05 eV lower.", "−1": "It found no state more than 0.05 eV lower."}}, "g0w0": {"method": "Our DFT code ran G₀W₀ from r²SCAN, without spin–orbit coupling, on the host's own cell, with a k-mesh of 4×4×4, and on the defect's closed shells, with the supercell's 54 sites and one k-point. A closed shell's quasiparticle gives the level with the atoms held, and our own code corrects that for the cell's size, taking its charge as a point. VASP's energy of the relaxation that follows is added where an electron leaves, and subtracted where one arrives. A level that takes several electrons at once is the mean of its steps. These levels weren't converged in the cell's size or checked against measurements, and a d or f level can depend strongly on the functional from which G₀W₀ starts.", "host's_gap_eV": 2.77, "levels": {"(0/−1)": {"r²SCAN's_level_as_percent_of_HSE06's_gap": 54, "G₀W₀'s_level_above_its_valence_band_eV": 1.44, "as_percent_of_its_gap": 52, "steps": [{"from_charge": -1, "to_charge": 0, "G₀W₀'s_level_with_the_atoms_held_eV": 1.28, "r²SCAN's_relaxation_energy_eV": 0.3, "change_in_a_larger_supercell_eV": -0.14}]}}}}, "HSE06": {"method": {"name": "HSE06 supercell at one k-point, with the atoms relaxed from where r²SCAN left them after a search in PBEsol, and corrected for its size, with r²SCAN's changes of energy in a larger supercell of 128 atoms", "program": "Our DFT code, after the semilocal runs in VASP 6.6.1, with our own scripts for the search, the relaxations and the size correction", "known_error": "As it's run here, 22 levels of single acceptors were 0.12 eV from measured ones on average, or 29% of their mean depth. It gave no value for 2 more, which may be the harder ones. The tests of the method as it's run here weren't blind: the calculation, and our rules for which values count, were refined after results on those cases had been seen, though nothing was fitted to them."}, "values": {"host_band_gap_eV": 2.42, "stable_charges": [3, 1, 0, -1], "further_charges_may_be_stable": true, "transition_levels": [{"charges": "+3/+1", "above_valence_band_eV": 0.04, "below_conduction_band_eV": 2.38}, {"charges": "+1/0", "above_valence_band_eV": 0.7, "below_conduction_band_eV": 1.72}, {"charges": "0/-1", "above_valence_band_eV": 1.25, "below_conduction_band_eV": 1.17}], "capture_of_a_carrier": {"charge_before": -1, "captures": "hole", "zero_phonon_line_eV": 1.25, "relaxation_energy_eV": 0.34, "mean_phonon_energy_meV": 23, "huang_rhys_factor": 15.0, "classical_barrier_to_nonradiative_capture_eV": 0.61, "emission_peak_if_radiative_eV": 0.91, "emission_width_at_300_K_eV": 0.32}}}, "DD-RSH-CAM": {"method": {"name": "DD-RSH-CAM supercell at one k-point, with the atoms relaxed from where r²SCAN left them after a search in PBEsol, and corrected for its size, with r²SCAN's changes of energy in a larger supercell of 128 atoms", "program": "Our DFT code, after the semilocal runs in VASP 6.6.1, with our own scripts for the search, the relaxations and the size correction", "known_error": "As it's run here, 20 levels of single acceptors were 0.53 eV from measured ones on average, or 122% of their mean depth, and mostly too deep. We count that as a miss. It gave no value for 4 more, which may be the harder ones. The tests of the method as it's run here weren't blind: the calculation, and our rules for which values count, were refined after results on those cases had been seen, though nothing was fitted to them."}, "values": {"host_band_gap_eV": 3.08, "stable_charges": [3, 1, 0, -1], "further_charges_may_be_stable": true, "transition_levels": [{"charges": "+3/+1", "above_valence_band_eV": 0.36, "below_conduction_band_eV": 2.72}, {"charges": "+1/0", "above_valence_band_eV": 1.02, "below_conduction_band_eV": 2.06}, {"charges": "0/-1", "above_valence_band_eV": 1.6, "below_conduction_band_eV": 1.48}], "capture_of_a_carrier": {"charge_before": -1, "captures": "hole", "zero_phonon_line_eV": 1.6, "relaxation_energy_eV": 0.38, "mean_phonon_energy_meV": 23, "huang_rhys_factor": 16.6, "classical_barrier_to_nonradiative_capture_eV": 0.96, "emission_peak_if_radiative_eV": 1.21, "emission_width_at_300_K_eV": 0.34}}}}, "agreement": "The functionals r²SCAN, HSE06 and DD-RSH-CAM agree that this defect can turn positive (a donor level) or negative (an acceptor level), but not on its charges: in r²SCAN it is stable at a charge of +2, +1, 0 and −1; in HSE06 and DD-RSH-CAM at +3, +1, 0 and −1. A level counts here however deep it is, and needn't dope the crystal. Further charges may be stable in HSE06 and DD-RSH-CAM. Of the levels that can be compared, (+3/+1) differs most: HSE06 and DD-RSH-CAM put it 2% and 12% of the way up their gaps, and differ by 10% of the gap. These results aren't independent: the hybrids start from r²SCAN's structures and spins, or from each other's, and try no other charge, and r²SCAN takes HSE06's band edges. At a charge of +2 their spins differ, with a net moment of 1 μB in r²SCAN, 3 μB in HSE06 and 3 μB in DD-RSH-CAM.", "formation_energy_from_the_elements_in_mid_gap": {"about": "The guest comes from its element at 0 K, and any atom that it replaces returns to its own, so no compound limits their chemical potentials. The Fermi level is in the middle of HSE06's gap, and each method has its own lowest charge there. The elements have r²SCAN's structures and magnetic orders in each method, but for weak moments and moves worth under 0.05 eV, and any change that r²SCAN found in a larger supercell is added in each. Unless it's noted otherwise, the r²SCAN and rev-vdW-DF2 values are VASP's, shifted by our DFT code's difference from it on single points in r²SCAN. The HSE06 value comes from the same code and supercells as its levels, with no dispersion forces. The rev-vdW-DF2 value comes from single points in VASP on r²SCAN's structures and spins, at each charge within 0.5 eV of the lowest in r²SCAN. HSE06's and rev-vdW-DF2's formation energies haven't been checked against measurements.", "r²SCAN": {"program": "VASP, shifted towards our DFT code", "charge": 0, "energy_eV": 3.32}, "HSE06": {"program": "our DFT code", "charge": 0, "energy_eV": 3.49, "by_charge_with_fermi_level_at_valence_band_top_eV": {"+3": 2.71, "+1": 2.79, "0": 3.49, "−1": 4.75}}, "rev-vdW-DF2": {"program": "VASP, shifted towards our DFT code", "charge": 0, "energy_eV": 3.13}, "agreement": {"on_the_sign": "they agree", "spread_eV": 0.36, "spread_as_percent_of_the_mean_size": 11}}, "explaining_quantities": {"about": "These are for the first supercell, and the charges that came out stable, except those whose energy is only an estimate. Each functional relaxes from the last one's structure, and stops once it's predicted to gain under 8 meV more (16 in r²SCAN, after its first step), so distances may be a few hundredths of an Å off its own minimum, or still the last one's. One k-point can split bonds that should be equal, by as much as 6% for a soft centre in a narrow gap, and so a splitting of that size doesn't show a real distortion. A guest's move off its site may be false too. Orbitals are Kohn–Sham ones at the supercell's one k-point, which misses the band edges, and count from that functional's own valence-band top with no correction for the cell's charge, so they aren't transition levels. The nearest atoms needn't all be bonded.", "host_band_edges_on_r²SCAN's_structure_with_the_mean_potentials_aligned": {"r²SCAN": {"valence_band_top_eV": 0.0, "conduction_band_bottom_eV": 1.86}, "HSE06": {"valence_band_top_eV": -0.34, "conduction_band_bottom_eV": 2.08}}, "host_static_permittivity_in_r²SCAN_principal_values": [9.5, 9.5, 9.5], "r²SCAN": {"moments_and_shares": "within VASP's atomic spheres", "nearest_atoms_of_the_replaced_atom_Å": {"Zn": [2.45, 2.45, 2.46, 2.46]}, "by_charge": {"+2": {"is_settled": false, "no_atom_moved_in_this_functional": true, "nearest_atoms_Å": {"Zn": [2.64, 2.67, 2.9, 2.91]}, "guest_off_its_site_Å": 0.06, "largest_move_of_a_host_atom_Å": 0.42, "the_cell's_moment_μB": 1, "moment_on_the_guest_μB": 0.48, "highest_filled_orbital": {"eV": -0.12, "percent_on_the_guest": 36}, "lowest_empty_orbital": {"eV": 0.23, "percent_on_the_guest": 37}}, "+1": {"nearest_atoms_Å": {"Zn": [2.64, 2.68, 2.82, 2.83]}, "guest_off_its_site_Å": 0.05, "largest_move_of_a_host_atom_Å": 0.34, "the_cell's_moment_μB": 2, "moment_on_the_guest_μB": 0.82, "highest_filled_orbital": {"eV": 0.16, "percent_on_the_guest": 30}, "lowest_empty_orbital": {"eV": 0.76, "percent_on_the_guest": 48}}, "0": {"no_atom_moved_in_this_functional": true, "nearest_atoms_Å": {"Zn": [2.57, 2.57, 2.66, 2.66]}, "guest_off_its_site_Å": 0.02, "largest_move_of_a_host_atom_Å": 0.23, "the_cell's_moment_μB": 1, "moment_on_the_guest_μB": 0.39, "highest_filled_orbital": {"eV": 0.48, "percent_on_the_guest": 42}, "lowest_empty_orbital": {"eV": 1.03, "percent_on_the_guest": 46}}, "-1": {"no_atom_moved_in_this_functional": true, "nearest_atoms_Å": {"Zn": [2.55, 2.55, 2.55, 2.55]}, "guest_off_its_site_Å": 0.03, "largest_move_of_a_host_atom_Å": 0.11, "the_cell's_moment_μB": 0, "highest_filled_orbital": {"eV": 0.9, "percent_on_the_guest": 42}, "lowest_empty_orbital": {"eV": 3.0, "percent_on_the_guest": 1}}}}, "HSE06": {"moments_and_shares": "Hirshfeld's and Voronoi's, in our DFT code", "nearest_atoms_of_the_replaced_atom_Å": {"Zn": [2.45, 2.45, 2.46, 2.46]}, "by_charge": {"+3": {"nearest_atoms_Å": {"Zn": [2.75, 2.88, 3.07], "Se": [2.83, 2.86]}, "guest_off_its_site_Å": 1.12, "largest_move_of_a_host_atom_Å": 0.89, "the_cell's_moment_μB": 0, "highest_filled_orbital": {"eV": -0.01, "percent_on_the_guest": 38}, "lowest_empty_orbital": {"eV": 1.68, "percent_on_the_guest": 38}}, "+1": {"nearest_atoms_Å": {"Zn": [2.65, 2.69, 2.85, 2.86]}, "guest_off_its_site_Å": 0.06, "largest_move_of_a_host_atom_Å": 0.36, "the_cell's_moment_μB": 2, "moment_on_the_guest_μB": 0.99, "highest_filled_orbital": {"eV": 0.2, "percent_on_the_guest": 29}, "lowest_empty_orbital": {"eV": 1.3, "percent_on_the_guest": 41}}, "0": {"nearest_atoms_Å": {"Zn": [2.58, 2.58, 2.71, 2.71]}, "guest_off_its_site_Å": 0.05, "largest_move_of_a_host_atom_Å": 0.25, "the_cell's_moment_μB": 1, "moment_on_the_guest_μB": 0.46, "highest_filled_orbital": {"eV": 0.6, "percent_on_the_guest": 34}, "lowest_empty_orbital": {"eV": 1.64, "percent_on_the_guest": 38}}, "-1": {"no_atom_moved_in_this_functional": true, "nearest_atoms_Å": {"Zn": [2.55, 2.55, 2.55, 2.55]}, "guest_off_its_site_Å": 0.03, "largest_move_of_a_host_atom_Å": 0.11, "the_cell's_moment_μB": 0, "highest_filled_orbital": {"eV": 0.94, "percent_on_the_guest": 32}, "lowest_empty_orbital": {"eV": 3.62, "percent_on_the_guest": 1}}}}, "DD-RSH-CAM": {"moments_and_shares": "Hirshfeld's and Voronoi's, in our DFT code", "nearest_atoms_of_the_replaced_atom_Å": {"Zn": [2.45, 2.45, 2.46, 2.46]}, "by_charge": {"+3": {"nearest_atoms_Å": {"Zn": [2.75, 2.91, 3.09], "Se": [2.82, 2.83]}, "guest_off_its_site_Å": 1.14, "largest_move_of_a_host_atom_Å": 0.94, "the_cell's_moment_μB": 0, "highest_filled_orbital": {"eV": 0.09, "percent_on_the_guest": 40}, "lowest_empty_orbital": {"eV": 2.18, "percent_on_the_guest": 39}}, "+1": {"nearest_atoms_Å": {"Zn": [2.67, 2.71, 2.87, 2.87]}, "guest_off_its_site_Å": 0.07, "largest_move_of_a_host_atom_Å": 0.38, "the_cell's_moment_μB": 2, "moment_on_the_guest_μB": 1.03, "highest_filled_orbital": {"eV": 0.31, "percent_on_the_guest": 38}, "lowest_empty_orbital": {"eV": 1.81, "percent_on_the_guest": 43}}, "0": {"nearest_atoms_Å": {"Zn": [2.6, 2.6, 2.72, 2.72]}, "guest_off_its_site_Å": 0.06, "largest_move_of_a_host_atom_Å": 0.27, "the_cell's_moment_μB": 1, "moment_on_the_guest_μB": 0.49, "highest_filled_orbital": {"eV": 0.77, "percent_on_the_guest": 37}, "lowest_empty_orbital": {"eV": 2.18, "percent_on_the_guest": 41}}, "-1": {"no_atom_moved_in_this_functional": true, "nearest_atoms_Å": {"Zn": [2.55, 2.55, 2.55, 2.55]}, "guest_off_its_site_Å": 0.03, "largest_move_of_a_host_atom_Å": 0.11, "the_cell's_moment_μB": 0, "highest_filled_orbital": {"eV": 1.09, "percent_on_the_guest": 34}, "lowest_empty_orbital": {"eV": 4.27, "percent_on_the_guest": 1}}}}}, "structure": {"host": {"relaxed_in": "r²SCAN", "relaxed_by": "our DFT code", "cell": {"a": 5.667}, "sites": [["Zn", "4a", 0, 0, 0], ["Se", "4c", 0.25, 0.25, 0.25]], "starting_structure": "a measured one from the Crystallography Open Database"}, "defect_in_r²SCAN": {"supercell_vectors_Å": [[-8.5, 0.0, 8.5], [0.0, 8.5, 8.5], [-8.5, 8.5, 0.0]], "the_16_nearest_atoms_from_the_guest_by_charge_Å": {"+2, not settled": [["Zn", 1.57, -1.41, 1.59], ["Zn", -1.6, -1.41, -1.61], ["Zn", 1.61, 1.78, -1.62], ["Zn", -1.63, 1.78, 1.63], ["Se", 2.81, 0.03, -2.8], ["Se", 2.84, -2.78, 0.01], ["Se", -2.84, -2.78, 0.0], ["Se", -2.81, 0.03, 2.82], ["Se", 0.0, -2.79, -2.84], ["Se", 0.0, -2.79, 2.85], ["Se", 2.86, 2.92, 0.06], ["Se", 0.05, 2.92, 2.87], ["Se", -2.87, 2.92, -0.05], ["Se", 2.9, 0.09, 2.9], ["Se", -0.06, 2.93, -2.87], ["Se", -2.91, 0.09, -2.91]], "+1": [["Zn", 1.57, -1.41, 1.58], ["Zn", -1.6, -1.41, -1.61], ["Zn", 1.59, 1.67, -1.63], ["Zn", -1.63, 1.67, 1.6], ["Se", -2.84, -2.79, -0.01], ["Se", 2.84, -2.8, 0.01], ["Se", -0.01, -2.79, -2.85], ["Se", 0.0, -2.8, 2.85], ["Se", 2.85, 0.01, -2.86], ["Se", -2.86, 0.01, 2.85], ["Se", 2.85, 2.89, 0.02], ["Se", 0.02, 2.89, 2.85], ["Se", -2.87, 2.9, -0.04], ["Se", -0.04, 2.9, -2.87], ["Se", 2.9, 0.08, 2.9], ["Se", -2.91, 0.09, -2.91]], "0": [["Zn", -1.49, -1.47, -1.5], ["Zn", 1.49, -1.47, 1.5], ["Zn", -1.47, 1.65, 1.49], ["Zn", 1.48, 1.65, -1.48], ["Se", 2.82, 0.03, -2.81], ["Se", -2.81, 0.03, 2.82], ["Se", 2.86, -2.85, 0.0], ["Se", -2.85, -2.85, 0.0], ["Se", 0.01, -2.85, -2.86], ["Se", 0.0, -2.85, 2.86], ["Se", -2.86, 0.0, -2.86], ["Se", 2.86, 0.0, 2.86], ["Se", -2.87, 2.89, -0.03], ["Se", 2.87, 2.9, 0.04], ["Se", -0.04, 2.9, -2.87], ["Se", 0.04, 2.9, 2.88]], "-1": [["Zn", -1.48, 1.45, 1.48], ["Zn", 1.48, 1.45, -1.48], ["Zn", 1.46, -1.49, 1.46], ["Zn", -1.47, -1.5, -1.46], ["Se", 0.01, 2.83, -2.86], ["Se", -2.86, 2.83, 0.01], ["Se", 0.0, 2.83, 2.87], ["Se", -2.85, -0.03, -2.85], ["Se", 2.86, 2.84, 0.0], ["Se", 2.85, -0.03, 2.85], ["Se", 2.87, -0.04, -2.87], ["Se", -2.87, -0.04, 2.87], ["Se", 0.01, -2.89, -2.86], ["Se", 2.86, -2.89, 0.0], ["Se", 0.0, -2.89, 2.86], ["Se", -2.86, -2.89, 0.01]]}}}, "notes": {"on all the methods": ["Charges from +3 to −1 were calculated, in a supercell of 54 atoms whose images lie 12.0 Å apart. There, at one mean-value k-point, away from Γ, VASP relaxed 49 defect structures with PBEsol, and then, with r²SCAN, the best at each charge that the defect held. A relaxation stops, often at its first step in the second functional, once it is predicted to gain under 4 meV more in the first or 8 meV in the second (16 after its first step), and that gain is counted. One that runs out of steps may have up to 50 meV left. The size correction (after Kumagai and Oba) uses a static permittivity of 9.5. Of the structures in PBEsol, 28 began from random distortions, at charges of +3, +2, +1, 0 and −1. Where PBEsol left other forms near the best there, the lowest few were relaxed in r²SCAN too. Last, two in PBEsol began from the best structure of a nearby charge. That stage, with its finds carried to nearby charges, lowered the first supercell's own state by 0.19 eV at +3. Since the first supercell's size can decide between close structures, two more of them, at a charge of +2, were relaxed in r²SCAN in a larger one too. No clearly lower state came of that.", "Only the nearest neighbours are listed, so longer bonds may be left out.", "Every value leaves out spin–orbit coupling, which in r²SCAN narrows the host's gap by 0.12 eV (7%).", "The host was relaxed with its symmetry kept. On a coarser k-mesh that both codes took, VASP's gap with the supercell's PAW files differs from our DFT code's in HSE06 by −0.020 eV (−0.8%), and in DD-RSH-CAM by −0.033 eV (−1.1%).", "DD-RSH-CAM's share of exact exchange comes from the electronic permittivity in r²SCAN, and wasn't made self-consistent. Fitted to the screening in the random-phase approximation on r²SCAN's bands, its inverse range is 1.23 Å⁻¹.", "The search can still miss a lower structure. In 91 settled defects of a random sample, twelve further random starting structures at each charge that they held lowered the least energy at some Fermi level by over 0.1 eV in 11, in r²SCAN's first supercell. The median of those falls was 0.4 eV (17% of the gap), and the largest 1.9 eV. Counting unstable charges too, 27 of 424 states fell by over 0.1 eV. This record's values include no such further random structures.", "At a charge of +3, the stage with random starts replaced the search's earlier state, for a gain of under 0.5 eV. That earlier state didn't go on to any larger supercell or hybrid, where it could be the lower. ", "To scale any error here, 0.1 eV is 4.1% of this crystal's gap in HSE06. The tests and other runs of ours that the methods' notes cite mostly used earlier builds of the programs."], "on r²SCAN": ["Aligned by the mean electrostatic potential, HSE06's valence-band top lies 0.34 eV below r²SCAN's, and its conduction-band bottom 0.22 eV above r²SCAN's, whose gap is 1.86 eV with the supercell's settings. Unless it is said below, a deep level stays put while those edges move, so its depth changes by that edge's shift.", "With r²SCAN, VASP also relaxed the states that are stable or nearly so in a larger supercell, of 128 atoms whose images lie 16.0 Å apart, and corrected them likewise. That changed their energies by +0.10 eV at +3, +0.12 eV at +2, +0.07 eV at +1, +0.04 eV at 0 and −0.11 eV at −1. The results include those changes, while the structures and the relaxation that follows a capture are the first cell's. Any other charge takes the change of the nearest one that was repeated. Counting from the valence-band top, the first cell alone gave (+2/+1) at 0.10 eV; (+1/0) at 0.78 eV; (0/−1) at 1.45 eV. A still larger cell might move (0/−1) by up to as much again, either way.", "At a charge of −1, it has 4 Zn at 2.55 Å, where Se had 4 Zn at 2.45 Å. At a charge of 0, with one unpaired electron and 51% of the atoms' spin on one Bi, it has 4 Zn at 2.57 to 2.66 Å, where Se had 4 Zn at 2.45 Å. At a charge of +1, with two unpaired electrons and 56% of the atoms' spin on one Bi, it has 4 Zn at 2.64 to 2.83 Å, where Se had 4 Zn at 2.45 Å. At a charge of +2, with one unpaired electron and 58% of the atoms' spin on one Bi, it has 4 Zn at 2.64 to 2.91 Å, where Se had 4 Zn at 2.45 Å.", "At a charge of +3 it or the atoms near it can rearrange, but the best such structure that was found misses being stable by 0.24 eV where it comes nearest: it has 3 Zn at 2.72 to 3.03 Å and 2 Se at 2.89 to 2.93 Å, where Se had 4 Zn at 2.45 Å (of which 1 Zn is now 4.09 Å away), and lies 1.1 Å off the site, and 2 Zn atoms have moved 0.7 to 0.9 Å away from the defect's site.", "At a charge of −1 the defect can capture a hole from the valence-band top, which frees 1.31 eV. The atoms then move, by 2.7 amu^½ Å in mass-weighted distance, and give 0.30 eV to phonons, so the emission peaks at 1.01 eV. Of that relaxation, 0.09 eV is the correction for the cell's size, mostly for the ions' polarisation beyond it. The motion and its forces are only those within the cell. By the forces that set off that motion, the phonons' mean energy is 22 meV, and so the Huang–Rhys factor is 13. That makes the band 0.19 eV wide at half its height in the cold, and 0.30 eV at 300 K. The two states' parabolas cross 0.85 eV up, which is the classical barrier to capture without light. Any error in HSE06's gap passes into these energies. Stiff modes rule the phonons' mean energy, so the Huang–Rhys factor is a lower bound. In our tests of an earlier version of this method in GaN, emission peaks were 0.15 to 0.9 eV too low, or 4 to 26% of its gap.", "The spin isn't settled, since in the first supercell, with three unpaired electrons the charge of +2 lies only about 0.03 eV higher than with one. Spin–orbit coupling is left out, and could move a level in the 6p shell of Bi by half an eV or more, though hardly one in its 6s shell. That near the valence-band top, and at so high a charge, (+2/+1) may not lie in the gap at all, given the error of the correction for the cell's size.", "The size correction reaches 1.7 eV in the first supercell, so the energy at a charge of +3 is less sure. The level (+2/+1) lies inside r²SCAN's own valence band, and would leave the gap if it moved with that edge to HSE06's. HSE06 often makes so wide a gap too narrow, by a few tenths of an eV or, in the widest, by over 2 eV, so levels may lie further from one edge or both than is given, and one just inside the true gap may be missed. The edges' error also passes into the formation energies of charged states, and of those with a shallow or localised carrier.", "The chemical potentials rest on energies at 0 K in r²SCAN, by our DFT code, of the elements, the host and any competing phases, each relaxed within its symmetry and searched for lower magnetic states in small cells. Those phases were picked from lists of known and predicted crystals by earlier calculations and learned potentials' estimates, so one may have been missed. Unmeasured cells that seem to be only the host with a little of the guest weren't counted."], "on HSE06": ["Our DFT code then relaxed the perfect cell and seven of the defect's structures in HSE06, on the same lattice. The perfect cell's atoms hardly moved. The valence-band top is the perfect cell's highest level, moved by HSE06's step from its k-point to the true top, and the gap of 2.4 eV is HSE06's by our DFT code.", "At each structure's end our DFT code searched for a lower electronic state, with the net spin free. The atoms were held in that search, so it can miss a state that is lower only once they have moved. For the states that count it found none more than 0.03 eV lower.", "With r²SCAN, VASP also relaxed the states that are stable or nearly so in a larger supercell, of 128 atoms whose images lie 16.0 Å apart, and corrected them likewise. That changed their energies by +0.10 eV at +3, +0.12 eV at +2, +0.07 eV at +1, +0.04 eV at 0 and −0.11 eV at −1. HSE06 wasn't run in that cell, and its energies at those charges are given the same changes. A still larger cell might move a level by up to as much again, either way. Any other charge takes the change of the nearest one that was repeated.", "As the Fermi level rises through the gap, the defect's charge goes from +3 to +1, then 0, then −1. (+3/+1) lies 0.04 eV above the valence-band top and 2.38 eV below the conduction-band bottom. It takes more than one electron at once, but there the charge +2 lies 0.04 eV higher, so near that a negative U isn't shown. (+1/0) lies 0.70 eV above the valence-band top and 1.72 eV below the conduction-band bottom. (0/−1) lies 1.25 eV above the valence-band top and 1.17 eV below the conduction-band bottom.", "Counting from the valence-band top, the study from r²SCAN's energies, in the same gap, has (+2/+1) at 0.05 eV; (+1/0) at 0.75 eV; (0/−1) at 1.31 eV.", "At a charge of −1, it has 4 Zn at 2.55 Å, where Se had 4 Zn at 2.45 Å. At a charge of 0, with one unpaired electron and 46% of the atoms' spin on one Bi, it has 4 Zn at 2.58 to 2.71 Å, where Se had 4 Zn at 2.45 Å. At a charge of +1, with two unpaired electrons and 50% of the atoms' spin on one Bi, it has 4 Zn at 2.65 to 2.86 Å, where Se had 4 Zn at 2.45 Å. At a charge of +3, it has 3 Zn at 2.75 to 3.07 Å and 2 Se at 2.83 to 2.86 Å, where Se had 4 Zn at 2.45 Å (of which 1 Zn is now 4.12 Å away), and lies 1.1 Å off the site, and 2 Zn atoms have moved 0.8 to 0.9 Å away from the defect's site.", "The defect's own relaxation in HSE06 gained 0.03 eV at +3, 0.02 eV at +2, 0.01 eV at +1, 0.01 eV at 0 and 0.00 eV at −1.", "At a charge of −1 the defect can capture a hole from the valence-band top, which frees 1.25 eV. The atoms then move, by 3.3 amu^½ Å in mass-weighted distance, and give 0.34 eV to phonons, so the emission peaks at 0.91 eV. Of that relaxation, 0.09 eV is the correction for the cell's size, mostly for the ions' polarisation beyond it. The motion and its forces are only those within the cell. By the forces that set off that motion, the phonons' mean energy is 23 meV, and so the Huang–Rhys factor is 15. That makes the band 0.21 eV wide at half its height in the cold, and 0.32 eV at 300 K. The two states' parabolas cross 0.61 eV up, which is the classical barrier to capture without light. Any error in HSE06's gap passes into these energies. Stiff modes rule the phonons' mean energy, so the Huang–Rhys factor is a lower bound. This hybrid's light, as it's calculated here, wasn't checked against measurement.", "Spin–orbit coupling is left out, and could move a level in the 6p shell of Bi by half an eV or more, though hardly one in its 6s shell. That near the valence-band top, and at so high a charge, (+3/+1) may not lie in the gap at all, given the error of the correction for the cell's size.", "HSE06 often makes so wide a gap too narrow, by a few tenths of an eV or, in the widest, by over 2 eV, so levels may lie further from one edge or both than is given, and one just inside the true gap may be missed."], "on DD-RSH-CAM": ["Our DFT code then relaxed the perfect cell and seven of the defect's structures in DD-RSH-CAM, on the same lattice. The perfect cell's atoms hardly moved. The valence-band top is the perfect cell's highest level, moved by DD-RSH-CAM's step from its k-point to the true top, and the gap of 3.1 eV is DD-RSH-CAM's by our DFT code. DD-RSH-CAM's share of exact exchange falls from 100% at short range to 16% at long range, which is the inverse of the crystal's electronic permittivity, and is half way between at 0.4 Å.", "At each structure's end our DFT code searched for a lower electronic state, with the net spin free. The atoms were held in that search, so it can miss a state that is lower only once they have moved. For the states that count it found none more than 0.03 eV lower.", "With r²SCAN, VASP also relaxed the states that are stable or nearly so in a larger supercell, of 128 atoms whose images lie 16.0 Å apart, and corrected them likewise. That changed their energies by +0.10 eV at +3, +0.12 eV at +2, +0.07 eV at +1, +0.04 eV at 0 and −0.11 eV at −1. DD-RSH-CAM wasn't run in that cell, and its energies at those charges are given the same changes. A still larger cell might move a level by up to as much again, either way. Any other charge takes the change of the nearest one that was repeated.", "As the Fermi level rises through the gap, the defect's charge goes from +3 to +1, then 0, then −1. (+3/+1) lies 0.36 eV above the valence-band top and 2.72 eV below the conduction-band bottom. It takes more than one electron at once, but there the charge +2 lies 0.04 eV higher, so near that a negative U isn't shown. (+1/0) lies 1.02 eV above the valence-band top and 2.06 eV below the conduction-band bottom. (0/−1) lies 1.60 eV above the valence-band top and 1.48 eV below the conduction-band bottom.", "Counting from the valence-band top, the study from r²SCAN's energies, in HSE06's gap of 2.4 eV, has (+2/+1) at 0.05 eV; (+1/0) at 0.75 eV; (0/−1) at 1.31 eV. That puts (+2/+1) 2.37 eV, (+1/0) 1.68 eV and (0/−1) 1.11 eV below HSE06's conduction-band bottom.", "At a charge of −1, it has 4 Zn at 2.55 Å, where Se had 4 Zn at 2.45 Å. At a charge of 0, with one unpaired electron and 49% of the atoms' spin on one Bi, it has 4 Zn at 2.60 to 2.72 Å, where Se had 4 Zn at 2.45 Å. At a charge of +1, with two unpaired electrons and 52% of the atoms' spin on one Bi, it has 4 Zn at 2.67 to 2.87 Å, where Se had 4 Zn at 2.45 Å. At a charge of +3, it has 3 Zn at 2.75 to 3.09 Å and 2 Se at 2.83 Å, where Se had 4 Zn at 2.45 Å (of which 1 Zn is now 4.11 Å away), and lies 1.1 Å off the site, and 2 Zn atoms have moved 0.9 Å away from the defect's site.", "The defect's own relaxation in DD-RSH-CAM gained 0.07 eV at +3, 0.03 eV at +2, 0.01 eV at +1, 0.01 eV at 0 and 0.00 eV at −1.", "At a charge of −1 the defect can capture a hole from the valence-band top, which frees 1.60 eV. The atoms then move, by 3.6 amu^½ Å in mass-weighted distance, and give 0.38 eV to phonons, so the emission peaks at 1.21 eV. Of that relaxation, 0.10 eV is the correction for the cell's size, mostly for the ions' polarisation beyond it. The motion and its forces are only those within the cell. By the forces that set off that motion, the phonons' mean energy is 23 meV, and so the Huang–Rhys factor is 17. That makes the band 0.22 eV wide at half its height in the cold, and 0.34 eV at 300 K. The two states' parabolas cross 0.96 eV up, which is the classical barrier to capture without light. Any error in DD-RSH-CAM's gap passes into these energies. Stiff modes rule the phonons' mean energy, so the Huang–Rhys factor is a lower bound. This hybrid's light, as it's calculated here, wasn't checked against measurement.", "Spin–orbit coupling is left out, and could move a level in the 6p shell of Bi by half an eV or more, though hardly one in its 6s shell."]}, "run_times": ["HSE06 single point, with a search for lower states, in our DFT code, 2 runs (54 atoms): 165 to 629 s each on 8 vCPUs (AMD EPYC, Intel Xeon).", "HSE06 relaxation, with a search for lower states, in our DFT code, 9 runs (54 atoms): 67 to 1,050 s each on 8 vCPUs (AMD EPYC, Intel Xeon).", "HSE06 band edges of the host in our DFT code (2 atoms): 4 s on 16 vCPUs (AMD EPYC).", "DD-RSH-CAM single point, with a search for lower states, in our DFT code, 2 runs (54 atoms): 207 to 775 s each on 8 vCPUs (AMD EPYC, Intel Xeon).", "DD-RSH-CAM relaxation, with a search for lower states, in our DFT code, 9 runs (54 atoms): 143 to 1,759 s each on 8 vCPUs (AMD EPYC, Intel Xeon).", "DD-RSH-CAM band edges of the host in our DFT code (2 atoms): 8 s on 16 vCPUs (AMD EPYC).", "HSE06 single point of a reference in our DFT code, 2 runs (2 to 3 atoms): 16 to 17 s each on 8 vCPUs (AMD EPYC).", "r²SCAN single point, with a search for lower states, in our DFT code, 5 runs (54 atoms): 35 to 412 s each on 8 vCPUs (AMD EPYC, Intel Xeon).", "r²SCAN single point of a reference in our DFT code, 2 runs (2 to 3 atoms): 3 to 16 s each on 8 vCPUs (AMD EPYC, Intel Xeon).", "G₀W₀ of the host in our DFT code (2 atoms): 6 s on 16 vCPUs (AMD EPYC).", "G₀W₀ of a doped supercell in our DFT code (54 atoms): 131 s on 16 vCPUs (AMD EPYC)."]}